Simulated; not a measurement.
{"formula": "Li2Ba2CeSe5", "space_group": "C2/m", "property": "refractive index and optical absorption", "method": {"name": "r²SCAN+rVV10 by independent particles, moved to HSE06's gap, without excitons, local fields, phonons or spin–orbit coupling", "program": "dft", "known_error": "In our tests on 54 crystals with direct gaps over 1.2 eV, it missed the refractive index measured below the gap by 3% on average, while Abbe numbers were about a quarter too high, and absorption near the edge was often only half the measured."}, "notes": ["The onsets share the error of HSE06's gap. In our three tests on gaps that end in an empty f level, HSE06 without spin–orbit coupling lay 0 to 1.1 eV above the measured optical gap.", "The remaining notes are on the crystal's structure and ground state.", "r²SCAN leaves the 4f electron of trivalent Ce at the Fermi level, which can make an insulator a metal. A partly filled 4f shell has several states in r²SCAN, and a calculation can end in one that is up to 0.1 eV per atom above the lowest."], "caution": "Some of these results are doubtful; see the notes after them.", "values": {"refractive_index_at_long_wavelengths": 2.41, "electronic_permittivity": 5.83, "refractive_index_at_589_nm": 2.81, "refractive_index_at_589_nm_by_polarisation": {"at 12° from a": 2.59, "along b": 2.88, "at 41° from c": 2.94}, "birefringence_at_long_wavelengths": 0.203, "birefringence_at_589_nm": 0.355, "abbe_number": null, "onset_of_direct_absorption_at_1_per_μm_eV": 2.11, "onset_above_band_gap_eV": 0.35, "onset_of_direct_absorption_at_10_per_μm_eV": 2.54, "direct_absorption_at_589_nm_per_μm": 0.98, "efficiency_of_an_ideal_solar_cell_0.5_μm_thick_by_direct_absorption_percent": 17.0}, "structure": {"cell": {"a": 14.129, "b": 4.354, "c": 10.048, "beta": 118.34}, "sites": [["Li", "4i", 0.4273, 0, 0.6765], ["Ba", "4i", 0.1713, 0, 0.7147], ["Ce", "2a", 0, 0, 0], ["Se", "2d", 0, 0.5, 0.5], ["Se", "4i", 0.1584, 0, 0.3039], ["Se", "4i", 0.3912, 0, 0.0641]], "relaxed_in": "r²SCAN+rVV10", "starting_structure": "a guess, made by putting other elements into another crystal's structure, and relaxing or resizing it with learned potentials"}, "ground_state": {"method": "r²SCAN+rVV10", "program": "dft", "energy_above_hull_meV_per_atom": 0, "magnetic_order": "none"}, "notes_on_the_results": {"notes": ["Every transition is moved up by 1.02 eV, which makes the least direct gap 1.94 eV, as in HSE06. The band gap in HSE06 is 1.76 eV, and without phonons nothing is absorbed between the two.", "The transition across r²SCAN+rVV10's least direct gap, at Γ, is forbidden or nearly so: its Kane energy 2|p|²/m is under 0.01 eV. No transition at that point up to 3.0 eV higher has a mean Kane energy of 1 eV.", "Some polarisation reaches 1 per μm at 2.07 eV, and at 2.17 eV all of them do, a spread of 0.10 eV. The first polarisation lies along b and the last along a, 90° apart.", "Up to 9 eV, the mean ε₂, smoothed by 0.1 eV, has peaks of 3.9 at 3.4 eV, 4.8 at 5.1 eV and 8.8 at 7.3 eV.", "Light of 589 nm lies above the direct gap, so the index there is the real part of a complex one, which we haven't tested and which can change fast with the wavelength. The mean index rises by 0.4628 from 656 to 486 nm, for an Abbe number of 3.9, which doesn't count, since the crystal absorbs at or near those wavelengths.", "Sunlight (AM1.5G) offers 20.9 mA/cm² above the band gap of 1.76 eV, of which a film 500 nm thick on a mirror, with no reflection at its front, absorbs 12.8 by direct transitions. With only the radiative loss of a perfect absorber with that gap, a film's efficiency would be 17.0%. That is as uncertain as the absorption near the edge.", "The shift exceeds the gap that it corrects, so the strength of the absorption near the edge is uncertain. r²SCAN+rVV10 misplaces the f levels of Ce, so the transitions from or to them are unreliable.", "Spin–orbit coupling, which is left out, narrows the least direct gap by 0.17 eV, and may move the onsets by as much. The absorption at 589 nm could then be much stronger.", "The remaining notes are on the crystal's structure and ground state.", "At its size, the gap in r²SCAN+rVV10 is typically 20 to 40% too narrow, by our tests, and can be under half the real one.", "Its Ce comes out tetravalent, with no moment, which is doubtful in a compound without N, O, F or Cl: in our tests Ce was trivalent in all 30 such compounds that had a gap and a measured structure, though most of their formulas ask for that. So the real crystal, if it exists, may have moments on Ce, and then a narrower gap or none, whatever the method's usual error."]}, "run_times": {"this_property": ["HSE06 single point with band energies (10 atoms, 72 k-points, bands at 5 k-points): 3.2 min on 16 vCPUs (AMD EPYC).", "r²SCAN+rVV10 single point with independent-particle optics (10 atoms, 120 k-points, 60-point k-mesh for the optics, 130 bands, k·p interpolation between the k-points): 1.9 min on 4 vCPUs (Intel Xeon).", "r²SCAN+rVV10 single point with independent-particle optics (10 atoms, 120 k-points, 1 k-point for the optics, 38 empty bands): 1.8 min on 4 vCPUs (Intel Xeon).", "Together these used 66 vCPU-minutes."]}}